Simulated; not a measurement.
{"formula": "GdPdPtIn", "space_group": "P6_3mc", "property": "magnetic ground state among collinear orders", "method": {"name": "r²SCAN", "program": "dft", "known_error": "On compounds whose moments are Gd's in our tests, it told rightly whether a magnet has a net moment or is an antiferromagnet in 74 of 88, and gave a net moment to 14 of the 68 antiferromagnets. Its competing phases and elements may have used any of our builds. Put on one zero, their energies agreed within 0.13 meV per atom in nine of ten, but about one magnetic run in fifty ended in another state."}, "notes": ["The moments are spins alone, and a site's is that within a sphere whose radius is about 0.4 of its atom's shortest bond.", "The values with spin–orbit coupling rest on a further run, with no atom moved and the spins started along c. All the others leave it out.", "The polarisation is averaged over about 0.1 eV.", "r²SCAN can choose the wrong magnetic order in a metal."], "caution": "Some of these results are doubtful; see the notes after them.", "structure": {"cell": {"a": 4.577, "c": 9.035}, "sites": [["Gd", "2b", "1/3", "2/3", 0], ["Pd", "2b", "1/3", "2/3", 0.3356], ["Pt", "2b", "1/3", "2/3", 0.6611], ["In", "2a", 0, 0, 0.2457]], "relaxed_in": "r²SCAN", "starting_structure": "a calculated one from the Open Quantum Materials Database"}, "values": {"magnetic_order": "ferromagnetic", "kind_of_order_is_decided_in_this_method": false, "net_moment_μB_per_formula_unit": 7.27, "magnetisation_T": 1.03, "site_moments_μB": {"Gd": 7.08}, "spin_polarisation_at_fermi_level_percent": 7, "with_spin_orbit": {"sizes_of_spin_moments_μB": {"Gd": 7.07}, "net_spin_moment_μB_per_formula_unit": 7.33}, "without_it_on_the_same_k_points": {"sizes_of_spin_moments_μB": {"Gd": 7.09}, "net_spin_moment_μB_per_formula_unit": 7.35}, "list_of_orders": [{"order": "parallel spins", "energy_meV_per_magnetic_atom": 0}, {"order": "spins opposed in 2/3 of the Gd–Gd pairs at 4.58 Å and 2/3 at 5.23 Å", "energy_meV_per_magnetic_atom": 4.8}, {"order": "spins opposed in 2/3 of the Gd–Gd pairs at 4.58 Å and half at 5.23 Å", "energy_meV_per_magnetic_atom": 4.9}, {"order": "spins opposed in 2/3 of the Gd–Gd pairs at 4.58 Å and 1/3 at 5.23 Å", "energy_meV_per_magnetic_atom": 4.9}]}, "ground_state": {"method": "r²SCAN", "program": "dft", "energy_above_hull_meV_per_atom": 0}, "notes_on_the_results": {"notes": ["By their coarse meshes of k-points, the list's energies can be several meV off.", "The magnetic order is undecided, since the lowest states are too close to rank with confidence. One of them has opposed spins and no net moment, and the values are for another.", "This is the lowest state found from six collinear starts. The list's distances and energies, per Gd, are from rougher runs with fewer k-points, on the structure relaxed from parallel spins. With the two compared states relaxed and with the full k-points, the best other state lies 0.7 meV per Gd higher. The list leaves out further states, from +5.7 up."]}}